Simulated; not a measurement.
{"material": "amorphous Al₄₈Si₂₄B₁₉Zr₉ oxide", "nominal_atomic_percent": {"Al": 18.01, "B": 7.13, "O": 62.48, "Si": 9.01, "Zr": 3.38}, "how_its_cells_were_made": "The learned potential PET-MAD-S 1.6 cooled 6 melts of about 100 atoms (starting temperature 3900 to 4500 K) at 110 to 120 K/ps, with its pressure corrected to DFT's, to 45% of their starting temperature, and then to 300 K in a few ps. VASP, in r²SCAN+rVV10 without spin, then relaxed each glass's atoms and volume at 0 K. Springs kept the hot anions from pairing. So fast a quench leaves more disorder than a real glass has, and the composition may really crystallise or unmix.", "cell": "Number 2 of 6. One cell's values scatter about the glass's.", "atoms_in_the_cell": {"Al": 19, "B": 7, "O": 65, "Si": 9, "Zr": 4}, "structure": {"method": "A learned potential's quench, last relaxed in r²SCAN+rVV10 by our DFT code.", "cubic_cell_side_angstrom": 10.699, "positions_angstrom": {"Al": [[5.03, 8.26, 4.26], [2.02, 8.17, 1.25], [6.75, 7.31, 9.61], [7.71, 10.59, 8.83], [8.59, 10.12, 2.18], [6.34, 4.38, 8.01], [9.69, 0.85, 10.1], [4.77, 3.08, 2.72], [8.21, 4.74, 2.29], [7.86, 3.03, 10.0], [0.87, 0.84, 1.21], [2.13, 0.63, 9.0], [0.5, 10.17, 3.57], [7.83, 7.93, 6.36], [1.49, 2.94, 2.77], [10.62, 5.92, 5.54], [3.91, 5.75, 8.64], [3.42, 10.19, 2.38], [2.26, 10.46, 6.07]], "B": [[10.16, 3.89, 3.95], [9.05, 8.14, 9.5], [3.54, 3.72, 6.7], [10.68, 3.37, 0.17], [2.72, 6.61, 5.06], [1.48, 4.84, 7.54], [3.34, 2.09, 4.8]], "O": [[3.98, 2.79, 5.8], [2.92, 0.94, 1.37], [4.44, 4.42, 7.49], [8.0, 0.37, 3.48], [0.82, 2.65, 1.01], [0.73, 3.57, 4.22], [1.83, 8.89, 7.14], [9.82, 9.01, 3.02], [3.23, 2.7, 3.53], [5.93, 2.01, 3.29], [4.74, 4.82, 2.34], [8.12, 9.1, 9.71], [5.79, 5.78, 9.1], [7.43, 7.22, 7.9], [8.17, 4.3, 8.69], [7.77, 2.41, 5.12], [7.2, 4.6, 3.7], [6.39, 10.35, 7.8], [2.14, 4.5, 2.0], [2.18, 3.92, 6.79], [8.66, 6.89, 10.0], [0.07, 4.68, 10.55], [9.71, 2.64, 10.23], [0.71, 10.02, 5.26], [4.59, 9.73, 3.49], [1.96, 7.58, 10.29], [7.53, 4.03, 0.83], [7.82, 1.21, 9.97], [9.41, 4.39, 5.06], [1.73, 9.51, 2.45], [4.7, 2.78, 0.96], [1.48, 0.62, 7.42], [3.55, 7.68, 5.01], [8.79, 9.37, 6.31], [6.42, 6.64, 0.71], [0.38, 7.29, 1.45], [6.03, 0.52, 5.38], [3.3, 9.78, 9.11], [3.13, 5.49, 4.3], [0.84, 0.43, 10.16], [2.97, 6.83, 1.93], [2.91, 0.84, 4.89], [9.75, 0.22, 1.09], [3.95, 7.33, 7.92], [10.09, 8.11, 8.61], [10.52, 6.54, 3.91], [1.59, 6.5, 5.78], [5.03, 0.33, 10.66], [2.08, 5.42, 8.62], [9.66, 3.89, 2.7], [3.17, 1.88, 9.59], [0.79, 1.12, 2.96], [6.1, 3.3, 9.46], [5.51, 8.52, 9.78], [7.45, 8.96, 1.62], [7.0, 4.61, 6.39], [0.15, 5.08, 7.27], [4.07, 9.82, 6.68], [3.62, 9.13, 0.94], [6.2, 8.6, 5.71], [9.47, 0.23, 8.42], [6.12, 7.31, 3.29], [8.52, 6.64, 2.25], [3.72, 5.22, 10.38], [9.17, 6.72, 6.24]], "Si": [[7.75, 4.03, 5.1], [3.26, 5.46, 2.71], [3.29, 8.73, 7.76], [6.95, 1.28, 4.27], [4.46, 9.53, 10.32], [7.02, 7.48, 1.99], [3.99, 1.55, 0.22], [5.72, 10.05, 6.4], [10.04, 7.36, 2.67]], "Zr": [[5.57, 4.69, 0.25], [10.48, 9.67, 7.19], [9.16, 5.94, 8.19], [1.78, 5.74, 0.11]]}}, "density": {"method": "The volume that VASP's r²SCAN+rVV10 gave after the learned potential's quench.", "known_error": "It was 4% from the measured density (root mean square) in 45 oxide glasses and dense films.", "g_per_cm3": 3.05}, "thermal_conductivity": {"method": "Calculated by the harmonic theory of Allen and Feldman, in r²SCAN+rVV10 without spin, by our plane-wave PAW DFT code. That relaxed the cell's atoms again at its volume, to 0.003 eV/Å, and found its force constants by perturbation theory, at 500 eV and Γ. They were interpolated to 4×4×4 wavevectors, with the long-ranged forces of the Born charges. A mode's diffusivity sums its couplings to the others by the heat flux, and we gave that sum's delta function a Gaussian's standard deviation of 1.5 meV, which is four spacings of the lower half of the modes. The modes have Bose–Einstein statistics, and the structure is frozen at every temperature. Anharmonicity, the long free paths of sound waves, any electrons' heat and a film's interfaces are left out.", "known_error": "It usually reads low, and it failed its check on films. For about 55 bulk oxide glasses at room temperature, it gave a median 0.8 of the measured value, and 0.65 to 1.1 for eight in ten. About a quarter of those were measured as diffusivities, which we multiplied by our own heat capacities. For 19 oxide and nitride films the median was 0.8 too, but that range was 0.5 to 1.6, and it predicted the changes between one laboratory's films no better than assuming none. In–Zn and In–Ga–Zn oxides read 0.45 to 0.75, and no oxide of Hf or Zr could be checked. Other temperatures are nearly unchecked, and the cold values can be much lower still, as Si₃N₄'s was at 100 K.", "at_300_k_w_per_m_k": 0.987, "along_x_y_and_z_at_300_k_w_per_m_k": [1.0, 0.896, 1.06], "by_temperature_w_per_m_k": {"100 K": 0.439, "150 K": 0.645, "200 K": 0.796, "250 K": 0.906, "300 K": 0.987, "400 K": 1.09, "500 K": 1.16, "600 K": 1.19}}, "dielectric_response": {"method": "Perturbation theory in r²SCAN+rVV10 by our DFT code, on a shifted 2×2×2 mesh, with the ions' part from the harmonic modes at Γ. One soft mode can dominate that part in a cell.", "known_error": "These weren't themselves checked against measurements. In 356 oxide cells both constants were a median 2% above those of a method in VASP, whose static constant erred by about 25% against measured oxides. That one was 1.6 to 1.8 times too high for five of nine films with much La or Zr, and only 0.4 to 0.6 of the four highest measured constants, those of Nb₂O₅, SrTa₂O₆, LaLuO₃ and a bismuth borate.", "electronic_dielectric_constant": 2.75, "static_dielectric_constant": 7.13, "mean_born_charges_e": {"Al": 2.81, "B": 2.26, "O": -1.78, "Si": 3.27, "Zr": 4.35}}, "run_times": ["r²SCAN+rVV10 relaxation, perturbation theory with a field and Allen–Feldman sums in our DFT code (104 atoms): 415 s on 16 vCPUs (AMD EPYC)."]}